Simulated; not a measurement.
{"formula": "Y3Pt8Zn", "space_group": "R3m", "property": "optical response and colour of a metal", "method": {"name": "r²SCAN", "program": "dft", "known_error": "In our tests on 21 metals, its reflectance near 633 nm missed the measured one by 4 percentage points in the median, but by 19 to 28 in copper, TiN and AuAl₂, and in an earlier test by 38 in VN."}, "notes": ["The spectrum is that of independent particles, without local fields or spin–orbit coupling. The free electrons' damping isn't calculated, but taken as 0.1 eV. The transitions between bands are smeared by 0.1 eV, and their lifetimes, which would smooth peaks and dips, are left out.", "A reflectance is a flat surface's at normal incidence, and the colour is that of its mirror reflection in daylight. They and ε are means over polarisations. The film is free-standing and has that mean ε, and the sunlight is AM1.5G. The sphere is far smaller than the wavelength, and a value for a range is a mean over photon energy. The dip is the lowest clear local minimum from 390 to 750 nm, and its place is only rough.", "The lowest plasmon is taken as the first energy at which ε₁ rises through zero with an ε₂ under 2, or under 5 if that zero is sharp."], "structure": {"cell": {"a": 5.375, "c": 26.29}, "sites": [["Y", "3a", 0, 0, 0], ["Y", "3a", 0, 0, 0.1295], ["Y", "3a", 0, 0, 0.5198], ["Pt", "3a", 0, 0, 0.3187], ["Pt", "3a", 0, 0, 0.8193], ["Pt", "9b", 0.1661, 0.8339, 0.4032], ["Pt", "9b", 0.1681, 0.8319, 0.9023], ["Zn", "3a", 0, 0, 0.6492]], "relaxed_in": "r²SCAN", "starting_structure": "a calculated one from the Alexandria database"}, "values": {"unscreened_plasma_energy_of_free_electrons_eV": 3.43, "least_unscreened_plasma_energy_over_polarisations_eV": 3.33, "polarisation_of_plasmon_and_onset": "none, as they are those of the mean ε", "lowest_plasmon_eV": null, "interband_onset_eV": null, "reflectance_percent": {"450 nm": 58, "550 nm": 60, "633 nm": 51, "650 nm": 50}, "permittivity_at_633_nm": {"ε1": 9.3, "ε2": 22}, "dip_in_reflectance": {"wavelength_nm": 660, "reflectance_percent": 50}, "interband_ε2": {"0.5 eV": 64, "0.75 eV": 42, "1 eV": 41, "1.25 eV": 23, "1.5 eV": 20, "2 eV": 23, "3 eV": 14, "5 eV": 6.5}, "colour_CIELAB": {"L*": 81, "a*": -6, "b*": 0, "C*": 6}, "sunlight_absorbed_by_an_opaque_piece_percent": 42, "daylight_through_a_10_nm_film_percent": 15, "width_of_hyperbolic_range_eV": 0.0, "absorption_of_a_small_sphere_in_water_um2_per_um3": {"400 to 700 nm": 13, "700 to 1350 nm": 5.6}, "mean_interband_ε2_from_800_to_2500_nm": 35}, "ground_state": {"method": "r²SCAN", "program": "dft", "energy_above_hull_meV_per_atom": 64, "magnetic_order": "none"}, "notes_on_the_results": {"notes": ["The free electrons' plasma energy is 3.43 eV (3.3 across c and 3.6 along c). The mean ε₁ first rises through zero at 1.37 eV, but with an ε₂ of 21 that is too damped to count as a plasmon. The mean ε has no plasmon up to 24 eV.", "Up to 8 eV, the mean ε₂ of the transitions between bands has a local peak of 31 at 2.2 eV. It is already over 1 at 0.3 eV, the lowest energy that is looked at, so no onset is given.", "The absorption of a small sphere of it in water has no strong, clear peak between 0.5 and 5 eV, but rises to 72 μm² per μm³ by 5 eV. The sphere's plasmon needs ε₁ near −3.5 and a small ε₂.", "From 6.90 eV to 7.17 eV, ε₁ is negative for one polarisation and positive for another, and that is the widest of several such stretches. But to count as hyperbolic it has to be larger in size than ε₂ in both, and no such range is 0.05 eV wide. Within that stretch it comes nearest at 7.13 eV, where ε is −0.15 + 5.9i across c and 0.11 + 5.4i along c."]}, "run_times": {"this_property": ["r²SCAN single point with independent-particle optics (12 atoms, 256 k-points, 216 bands, k·p interpolation between the k-points): 1.9 min on 4 vCPUs (AMD EPYC)."]}}